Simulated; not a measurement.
{"formula": "C9H14Cl3HgN", "space_group": "Ama2", "property": "relaxed structure and formation energy", "method": {"name": "r²SCAN+rVV10", "program": "dft", "known_error": "On molecular and organic crystals with hydrogen in our tests, none with a Hubbard U, it put 14 formation energies 0.1 eV per atom below their measured enthalpies, and made volumes 5% too small, on average. Its competing phases and elements may have used one too. Put on one zero, their energies agreed within 0.13 meV per atom in nine of ten, but about one magnetic run in fifty ended in another state."}, "notes": ["The values with spin–orbit coupling rest on a further run, with no atom moved. All the others leave it out.", "The hull is built from a list of measured and predicted phases of these elements, in the same method. Most of those were relaxed by a learned potential and then loosely by DFT, which in a few left the potential's cell as it was.", "The formation energy leaves out zero-point energy, which matters with so much hydrogen.", "An organic compound can lie far above the hull and still keep, since its bonds change only over high barriers.", "The groups are judged by their atoms' distances, and leave out bonds to metals.", "A label such as H1 counts that element's sites, in the structure's order.", "Our list of phases has no other structure of this formula, so none was compared.", "The gap in r²SCAN+rVV10 is typically 20 to 30% too narrow, by our tests."], "values": {"formation_energy_eV_per_atom": -0.221, "energy_above_hull_meV_per_atom": 135, "cohesive_energy_eV_per_atom": 4.21, "band_gap_eV": 3.55, "gap_is_direct": false, "least_direct_gap_eV": 3.6, "density_g_per_cm3": 2.3, "volume_Å3_per_atom": 11.42, "magnetic_order": "none", "formation_energy_with_spin_orbit_eV_per_atom": -0.221, "band_gap_with_spin_orbit_eV": 3.55, "least_direct_gap_with_spin_orbit_eV": 3.59, "covalent_groups_of_non_metals_per_formula_unit": {"C9H14N": 1}, "dimensions_of_bonding": 1, "is_polar": true, "nearest_neighbours_Å": {"H–C": 1.08, "C–C": 1.39, "N–C": 1.49, "Hg–Cl": 2.41}, "neighbours": {"N": "4 C (1 at 1.49 and 3 at 1.50 Å)", "H1, H2, H3, H4, H5, H6, H7, H8, H9 and H10": "1 C at 1.08 to 1.09 Å", "Hg": "4 Cl (1 at 2.41, 1 at 2.42 and 2 at 2.62 Å) [HgCl₄, with angles of 87, 103, 106 and 139°]", "C1, C2, C3, C5 and C7": "1 H at 1.08 Å and 2 C at 1.39 Å (C–C–C 119 to 121°)", "C4": "2 C at 1.39 Å and 1 N at 1.50 Å", "C6 and C8": "3 H at 1.09 Å and 1 N at 1.49 to 1.50 Å", "Cl1": "2 Hg at 2.62 Å (98° apart)", "Cl2 and Cl3": "1 Hg at 2.41 to 2.42 Å"}, "shortest_distances_of_other_pairs_Å": {"Hg–Hg": 3.94}, "lowest_mixture_of_other_formulas": [{"formula": "CH4", "space_group": "I-43m", "share_of_atoms": 0.446, "formation_energy_eV_per_atom": -0.258, "structure_is_from": "the Materials Project"}, {"formula": "C", "share_of_atoms": 0.232}, {"formula": "NH4Cl", "space_group": "P-43m", "share_of_atoms": 0.214, "formation_energy_eV_per_atom": -0.706, "structure_is_from": "the Materials Project"}, {"formula": "HgCl2", "space_group": "Pnma", "share_of_atoms": 0.107, "formation_energy_eV_per_atom": -0.845, "structure_is_from": "the Materials Project"}], "energy_above_that_mixture_meV_per_atom": 135}, "structure": {"cell": {"a": 7.204, "b": 14.358, "c": 12.369}, "sites": [["N", "4b", 0.25, 0.1924, -0.0015], ["H", "4b", 0.25, 0.006, -0.001], ["H", "4b", 0.25, 0.1367, 0.3692], ["H", "4b", 0.25, 0.2432, 0.2133], ["H", "4b", 0.25, 0.3322, 0.9508], ["H", "4b", 0.25, 0.4017, 0.6563], ["H", "4b", 0.25, 0.4672, 0.8422], ["H", "8c", 0.0412, 0.3126, 0.4817], ["H", "8c", 0.0812, 0.1003, 0.9067], ["H", "8c", 0.0836, 0.2176, 0.8609], ["H", "8c", 0.1253, 0.3101, 0.072], ["Hg", "4b", 0.25, 0.0557, 0.6564], ["C", "4b", 0.25, 0.0128, 0.2726], ["C", "4b", 0.25, 0.0354, 0.0798], ["C", "4b", 0.25, 0.1085, 0.2878], ["C", "4b", 0.25, 0.1311, 0.0963], ["C", "4b", 0.25, 0.1688, 0.1996], ["C", "4b", 0.25, 0.2937, 0.0264], ["C", "4b", 0.25, 0.4764, 0.6686], ["C", "8c", 0.0799, 0.1727, 0.9319], ["Cl", "4a", 0, 0, 0.5167], ["Cl", "4b", 0.25, 0.2238, 0.6495], ["Cl", "4b", 0.25, 0.4323, 0.2902]], "relaxed_in": "r²SCAN+rVV10", "before_relaxation": {"source": "a measured one from the Crystallography Open Database", "space_group": "Ama2", "cell": {"a": 7.47, "b": 14.379, "c": 12.569}, "sites": [["N", "4b", 0.25, 0.1914, 0], ["H", "4b", 0.25, 0.0102, 0.0155], ["H", "4b", 0.25, 0.1325, 0.3528], ["H", "4b", 0.25, 0.2336, 0.2062], ["H", "4b", 0.25, 0.3305, 0.9616], ["H", "4b", 0.25, 0.4167, 0.6629], ["H", "4b", 0.25, 0.4762, 0.8285], ["H", "8c", 0.0188, 0.3112, 0.4717], ["H", "8c", 0.0825, 0.1064, 0.9165], ["H", "8c", 0.0933, 0.2068, 0.8683], ["H", "8c", 0.1345, 0.3002, 0.0636], ["Hg", "4b", 0.25, 0.0524, 0.6528], ["C", "4b", 0.25, 0.0158, 0.27], ["C", "4b", 0.25, 0.0365, 0.083], ["C", "4b", 0.25, 0.1084, 0.2842], ["C", "4b", 0.25, 0.1323, 0.0951], ["C", "4b", 0.25, 0.1696, 0.1961], ["C", "4b", 0.25, 0.2939, 0.0264], ["C", "4b", 0.25, 0.481, 0.6717], ["C", "8c", 0.0869, 0.1715, 0.933], ["Cl", "4a", 0, 0, 0.5217], ["Cl", "4b", 0.25, 0.2183, 0.6505], ["Cl", "4b", 0.25, 0.4364, 0.2894]]}}, "measured": ["Measured at an unlisted temperature: a = 7.470 Å, b = 14.379 Å and c = 12.569 Å (Nockemann and Meyer, Acta Crystallographica E, 2002; COD 2201293). The relaxed volume is 5.2% smaller. In the measured cell, the relaxed fractional coordinates put every atom but H within 0.08 Å of its measured place, and every H within 0.24 Å. A measured place of H is often rough, above all where it was found with X-rays, which hardly see H and put it too near the atom that it is bonded to. One C atom's nearest N in the measured crystal lies at 1.47 Å, and in the relaxed one those two lie 1.50 Å apart. Either the calculation or the measurement may be at fault, since published coordinates are often much less sure than the cell."], "notes_on_the_results": {"notes": ["DFT reaches this structure both by itself and after a learned potential has taken the relaxation's first steps. No distortion of lower symmetry was looked for, except any that an order of spins or orbitals brings, so the crystal may be unstable against one.", "Its volume ends 5% smaller than in the measured structure from which it began. The calculation leaves out thermal and zero-point expansion.", "Through its 4 Cl, Hg shares corners with 2 Hg (Hg–Cl–Hg 98°). That count leaves out N and C.", "The strongest bonds, judged by their lengths, form chains and separate C₉H₁₄N groups, and the shortest contact between those is H–H at 2.36 Å. That joins two of one kind of part, and not parts of different kinds. Between atoms other than H it is C–Cl at 3.32 Å.", "The formation energy is relative to N₂ molecules, H₂ molecules, solid Hg, graphite and Cl₂ molecules.", "No moments survive from a start with parallel spins.", "The band gap is indirect, from the zone-boundary point k = (0, 1, 0) to Γ. The least direct gap lies at Γ. Here k is in the reciprocal axes of the conventional cell."]}, "run_times": {"relaxation_and_ground_state": ["The learned potential PET-MAD, first guess at the structure, which DFT may not use (56 atoms): 35 s on 4 vCPUs (AMD EPYC).", "r²SCAN+rVV10 single point, 3 runs (56 atoms): from 12 s (16 k-points) to 21 s (3×3×3 k-mesh, spin-polarised) on 16 vCPUs (AMD EPYC), summing to 52 s.", "r²SCAN+rVV10 relaxation, 3 runs (56 atoms): from 22 s (8 k-points, 9 steps) to 49 s (3×3×3 k-mesh, 10 steps) on 16 vCPUs (AMD EPYC), summing to 97 s.", "r²SCAN+rVV10 single point with band energies, 2 runs (56 atoms, 16 k-points): 18 s (bands at 16 k-points) and 30 s (bands at 46 k-points) on 16 vCPUs (AMD EPYC).", "r²SCAN+rVV10+SOC single point with band energies (56 atoms, 16 k-points, bands at 9 k-points): 47 s on 16 vCPUs (AMD EPYC).", "Together these used 67 vCPU-minutes."]}}